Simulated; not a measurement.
{"property": "hyperfine couplings of a paramagnetic defect, as ESR and ENDOR would see them", "host": "β-Ga₂O₃", "formula": "Ga2O3", "defect": "C on a site of O next to Li on a site of Ga", "symbol": "C_O–Li_Ga", "charge": 1, "spin_S": "1/2", "lies_on": "site 2 of Ga's 2 kinds (6 O at a mean 2.00 Å in the crystal) and site 2 of O's 3 kinds (4 Ga at a mean 2.01 Å in the crystal)", "method": "Every coupling is calculated by DFT, and not measured, in the plane-wave PAW program VASP 6.6.1 (a patched build), with the tensors as in Szász, Hornos, Marsman and Gali (Phys. Rev. B 88, 075202). Each is under its method's name: the screened hybrid HSE06; DD-PBE0, an unscreened hybrid with a share of 1/ε∞ = 0.265 of exact exchange (with ε∞ from r²SCAN in our DFT code); the meta-GGA r²SCAN; or the GGA PBEsol. With less exact exchange a trapped carrier tends to spread further. The cell has 170 sites, on r²SCAN's lattice from our DFT code, with one mean-value k-point, a cutoff of 435 eV and the PAW files C, Ga_d_GW, Li_sv_GW and O. The starting structure and the spin came from an earlier search over sites, shapes and spins, in r²SCAN and HSE06 in our DFT code. HSE06 relaxed it at that spin, aiming at forces under 0.05 eV/Å. Each method was then made self-consistent at that one structure and spin, from HSE06's orbitals. To show the one k-point's error, which is probably smaller in the hybrids, PBEsol was also run on a 2×2×2 Monkhorst–Pack mesh. The contact term includes VASP's perturbative term for the core's polarisation at C and O, which VASP finds with a GGA's potential in every method. It leaves out the frozen core's polarisation at Ga. The calculation is scalar-relativistic, with no spin–orbit coupling, and so has no g shift and no orbital term. It has no vibrations either. Nuclear spins, moments and abundances are from EasySpin's table, after Stone (IAEA INDC(NDS)-0658 and 0650).", "lab_check": "For nuclei other than transition-metal guests' own, the method passed its check against 73 measured couplings of 45 centres: HSE06's median error in a coupling's size was 7%, with 65 within 30%. DD-PBE0's was 7%, r²SCAN's 10% and PBEsol's 19%. HSE06's median error in 16 measured quadrupole couplings' sizes was 8%, and 58 of 71 centres had the point group of their source's model. Signs weren't checked, and many of the measured values were read from abstracts or from others' tables. Another 8 measured centres have no finished calculation.", "known_error": "In tests in HSE06 on a few centres, the largest coupling of the atom with the most spin changed by up to 7% in a cell twice as large (5 centres, in SiC, AlN, Si₃N₄ and HfO₂), by up to 3% with a higher cutoff and finer grids (9 centres), and by under 1% when relaxed further (10). In the first two of those tests, weaker couplings changed by up to 11% and 6%. All of those were at the Γ point. For five more centres in smaller cells of InGaZnO₄, In₂O₃ and ZnO, three of them at a mean-value point, the higher cutoff and finer grids changed none by over 4%. In narrower gaps the spin reaches further, and the errors are larger: for Se⁺ in Si, in PBEsol, 512 sites on a mesh changed the nearest Si's coupling by about 20%, and a weaker one by over a factor of two. Each PAW file was tested on a few small radicals or free ions, against all-electron X2C in PySCF in the same functional, with the coupling's operator by our own code. Each isotope below has VASP's error in a for the worst test with s-like spin, and for the worst with pure p or d spin, whose a comes from polarisation alone, where there was such a test. Those errors are percentages of the all-electron HSE06 value, and a positive one lies on the side away from zero. With p or d spin, much of r²SCAN's and PBEsol's difference from HSE06 in a is this error in the core's treatment, so b and the atoms' spins compare the functionals more fairly. The field gradients weren't tested in that way. Quadrupole couplings of B, Zn, Ga, Ge and In may be somewhat off. Searching 61 defects again, with three times the random moves, found a lower state at 7 of their 183 stable charges (4%).", "definitions": "Couplings are for H = S·A·I, with the state's whole spin S, and include the sign of the isotope's magnetic moment. The isotropic part a is the contact term. The axial part b is half of the dipolar principal value of largest size, so an axial tensor has a + 2b along its axis and a − b across it. At g = 2, 28.0 MHz splits a line by 1 mT. Vzz is the electric field gradient's principal value of largest size, and η is |Vxx − Vyy|/|Vzz|. In the methods other than HSE06, b and Vzz are from the principal values whose axes lie nearest to HSE06's. An atom's spin is the net spin, in electrons, of all the space that is nearer to it than to any other atom, so a vacancy's is shared among its neighbours. The parts by angular momentum are those within its PAW sphere, which misses much of a diffuse orbital and can take in some of a neighbour's. Places are in Å from the defect's middle. They and the axes are in the Cartesian frame of the primitive cell below. A small v is a vacancy.", "notes": ["In the search this charge was never the lowest, at any Fermi level in the gap, so it would be seen only out of equilibrium, as after light or irradiation.", "The quadrupole coupling of Li may be somewhat too large. "], "structure_in_HSE06": {"in_words": "One C lies between the sites, with 2 O at 1.39 Å, 1 Ga at 2.01 Å and 1 Li at 2.11 Å. One Li lies 0.78 Å from a 6-fold site of Ga, with 3 O at 1.78 to 1.92 Å and 1 C at 2.11 Å. A 4-fold site of O is empty, 1.61 Å from the C and 2.41 Å from the Li. Those two atoms are 2.11 Å apart.", "atoms_as_element_x_y_z_spin": ["C 0.30 0.00 -0.91 0.60", "Li -1.35 0.00 0.40 0.05", "O -0.25 1.18 -1.40 0.09", "O -0.25 -1.17 -1.40 0.09", "O -2.84 0.01 -0.57 0.00", "O -0.98 1.63 1.34 0.01", "O -0.98 -1.63 1.34 0.01", "Ga 2.31 -0.01 -0.96 0.03", "Ga 0.80 1.67 2.07 0.00", "Ga 0.81 -1.67 2.07 0.00", "O 0.57 0.00 3.00 0.00", "O 2.12 -0.01 -2.78 0.04", "O -3.29 -0.01 2.20 0.00"]}, "spin_on_all_atoms_by_element": {"HSE06": {"C": 0.6, "Ga": 0.09, "Li": 0.05, "O": 0.26}, "DD-PBE0": {"C": 0.6, "Ga": 0.08, "Li": 0.05, "O": 0.26}, "r²SCAN": {"C": 0.6, "Ga": 0.09, "Li": 0.05, "O": 0.26}, "PBEsol": {"C": 0.53, "Ga": 0.12, "Li": 0.05, "O": 0.3}, "PBEsol on the mesh": {"C": 0.53, "Ga": 0.12, "Li": 0.05, "O": 0.3}}, "isotopes": {"¹³C": {"I": "1/2", "γ/2π_MHz/T": 10.708, "natural_abundance_percent": 1.07, "tests_on_radicals": {"with s-like spin": {"all_electron_a_in_HSE06_MHz": 288, "VASP's_error_percent": {"HSE06": 1, "r²SCAN": 9, "PBEsol": 5}}, "with pure p spin": {"all_electron_a_in_HSE06_MHz": 83.2, "VASP's_error_percent": {"HSE06": 5, "r²SCAN": 40, "PBEsol": 19}}, "VASP's_error_in_b_in_HSE06_percent": 3}}, "⁷Li": {"I": "3/2", "γ/2π_MHz/T": 16.548, "Q_barn": -0.04, "natural_abundance_percent": 92.41, "tests_on_radicals": {"with s-like spin": {"all_electron_a_in_HSE06_MHz": 385, "VASP's_error_percent": {"HSE06": -5, "r²SCAN": -7, "PBEsol": -4}}}}, "⁶⁹Ga": {"I": "3/2", "γ/2π_MHz/T": 10.248, "Q_barn": 0.171, "natural_abundance_percent": 60.108, "tests_on_radicals": {"with s-like spin": {"all_electron_a_in_HSE06_MHz": 1783, "VASP's_error_percent": {"HSE06": -1, "r²SCAN": -3, "PBEsol": 0}}, "with pure p spin": {"all_electron_a_in_HSE06_MHz": -310, "VASP's_error_percent": {"HSE06": 22, "r²SCAN": 31, "PBEsol": 5}}, "VASP's_error_in_b_in_HSE06_percent": -2}}, "¹⁷O": {"I": "5/2", "γ/2π_MHz/T": -5.774, "Q_barn": -0.0256, "natural_abundance_percent": 0.038, "tests_on_radicals": {"with s-like spin": {"all_electron_a_in_HSE06_MHz": -275, "VASP's_error_percent": {"HSE06": 3, "r²SCAN": 15, "PBEsol": 6}}, "with pure p spin": {"all_electron_a_in_HSE06_MHz": -58.8, "VASP's_error_percent": {"HSE06": 5, "r²SCAN": 69, "PBEsol": 19}}, "VASP's_error_in_b_in_HSE06_percent": 2}}}, "about_the_shells": "No symmetry was imposed on the runs. The approximate point group has those of the crystal's operations that keep the nearby atoms within 0.07 Å (0.2 Å in a flexible network, if its bonds match), and the main spins and their couplings within 15%, in HSE06 or on a mesh if one was run. Spins and tensors are averaged over it, since the supercell and its k-point often have less symmetry than the defect. Where they split like nuclei by more than that, the group found is too low. A shell is the nuclei of one element that lie about as far from the defect's middle and whose principal values match within about 5% of the largest, by symmetry or by chance. Its values are their mean, and its place, neighbours and axis are those of one of them. Only the defect's own atoms, those with the most spin and the most strongly coupled are given, and none that lies nearly as close to the defect's image in the next cell. The values are for one frozen structure, whose spin can be gathered on fewer atoms than ESR finds. A real centre that hops or tunnels between like distortions shows their average, and one on another of the host's sites may differ.", "approximate_point_group": "Cs", "shells": [{"nucleus": "¹³C", "count": 1, "role": "the defect's own and the one with the most spin in HSE06", "place_Å": "0.30 0.00 -0.91", "neighbours": "2 O at 1.39 Å, 1 Ga at 2.01 Å and 1 Li at 2.11 Å", "spin_on_each_atom": {"HSE06": 0.601, "DD-PBE0": 0.605, "r²SCAN": 0.601, "PBEsol": 0.529, "PBEsol on the mesh": 0.529}, "spin_in_its_sphere_in_HSE06": {"s": 0.033, "p": 0.349}, "isotropic_a_MHz": {"HSE06": 153, "DD-PBE0": 155, "r²SCAN": 210, "PBEsol": 108, "PBEsol on the mesh": 109}, "core's_part_of_a_in_HSE06_MHz": -79.0, "axial_b_MHz": {"HSE06": 69.0, "DD-PBE0": 69.4, "r²SCAN": 71.9, "PBEsol": 60.0, "PBEsol on the mesh": 60.0}, "principal_values_in_HSE06_MHz": [291, 84.0, 83.2], "axis_of_b_in_HSE06": "-0.55 0.00 0.83"}, {"nucleus": "⁷Li", "count": 1, "role": "the defect's own", "place_Å": "-1.35 0.00 0.40", "from_the_nearest_atom_with_the_most_spin_Å": 2.11, "neighbours": "3 O at 1.78 to 1.92 Å and 1 C at 2.11 Å", "spin_on_each_atom": {"HSE06": 0.053, "DD-PBE0": 0.053, "r²SCAN": 0.051, "PBEsol": 0.05, "PBEsol on the mesh": 0.05}, "spin_in_its_sphere_in_HSE06": {"s": 0.002, "p": 0.005}, "isotropic_a_MHz": {"HSE06": 21.1, "DD-PBE0": 21.2, "PBEsol": 18.5, "PBEsol on the mesh": 18.3}, "axial_b_MHz": {"HSE06": 4.22, "DD-PBE0": 4.23, "r²SCAN": 4.29, "PBEsol": 3.77, "PBEsol on the mesh": 3.78}, "principal_values_in_HSE06_MHz": [29.6, 16.9, 16.8], "axis_of_b_in_HSE06": "0.87 0.00 -0.50", "quadrupole_coupling_eQVzz/h_MHz": {"HSE06": -0.27, "DD-PBE0": -0.27, "r²SCAN": -0.28, "PBEsol": -0.26, "PBEsol on the mesh": -0.26}, "η_in_HSE06": 0.73}, {"nucleus": "⁶⁹Ga", "count": 1, "place_Å": "2.31 -0.01 -0.96", "from_the_nearest_atom_with_the_most_spin_Å": 2.01, "neighbours": "3 O at 1.83 to 1.84 Å and 1 C at 2.01 Å", "spin_on_each_atom": {"HSE06": 0.035, "DD-PBE0": 0.034, "r²SCAN": 0.033, "PBEsol": 0.044, "PBEsol on the mesh": 0.043}, "spin_in_its_sphere_in_HSE06": {"s": 0.02, "p": 0.02, "d": 0.007}, "isotropic_a_MHz": {"HSE06": 395, "DD-PBE0": 388, "r²SCAN": 415, "PBEsol": 500, "PBEsol on the mesh": 503}, "axial_b_MHz": {"HSE06": 18.4, "DD-PBE0": 18.5, "r²SCAN": 17.5, "PBEsol": 18.2, "PBEsol on the mesh": 17.9}, "principal_values_in_HSE06_MHz": [432, 378, 375], "axis_of_b_in_HSE06": "1.00 0.00 0.05", "quadrupole_coupling_eQVzz/h_MHz": {"HSE06": -24.1, "DD-PBE0": -24.3, "r²SCAN": -22.7, "PBEsol": -21.8, "PBEsol on the mesh": -21.8}, "η_in_HSE06": 0.09}, {"nucleus": "⁶⁹Ga", "count": 2, "place_Å": "-0.90 -1.45 -3.16", "from_the_nearest_atom_with_the_most_spin_Å": 2.94, "neighbours": "4 O at 1.82 to 1.90 Å", "spin_on_each_atom": {"HSE06": 0.016, "DD-PBE0": 0.016, "r²SCAN": 0.018, "PBEsol": 0.02, "PBEsol on the mesh": 0.021}, "spin_in_its_sphere_in_HSE06": {"s": 0.007, "p": 0.009, "d": 0.002}, "isotropic_a_MHz": {"HSE06": 132, "DD-PBE0": 129, "r²SCAN": 158, "PBEsol": 182, "PBEsol on the mesh": 186}, "axial_b_MHz": {"HSE06": 6.47, "DD-PBE0": 6.44, "r²SCAN": 6.73, "PBEsol": 6.83, "PBEsol on the mesh": 6.84}, "principal_values_in_HSE06_MHz": [145, 126, 125], "axis_of_b_in_HSE06": "0.69 0.05 0.72", "quadrupole_coupling_eQVzz/h_MHz": {"HSE06": 17.0, "DD-PBE0": 17.0, "r²SCAN": 16.6, "PBEsol": 16.9, "PBEsol on the mesh": 16.9}, "η_in_HSE06": 0.53}, {"nucleus": "¹⁷O", "count": 2, "place_Å": "-0.25 -1.17 -1.40", "from_the_nearest_atom_with_the_most_spin_Å": 1.39, "neighbours": "1 C at 1.39 Å and 1 Ga at 1.90 Å", "spin_on_each_atom": {"HSE06": 0.09, "DD-PBE0": 0.09, "r²SCAN": 0.087, "PBEsol": 0.097, "PBEsol on the mesh": 0.096}, "spin_in_its_sphere_in_HSE06": {"s": 0.003, "p": 0.06}, "isotropic_a_MHz": {"HSE06": -23.4, "DD-PBE0": -23.5, "r²SCAN": -33.7, "PBEsol": -16.9, "PBEsol on the mesh": -16.8}, "core's_part_of_a_in_HSE06_MHz": 11.3, "axial_b_MHz": {"HSE06": -16.1, "DD-PBE0": -16.1, "r²SCAN": -15.0, "PBEsol": -15.6, "PBEsol on the mesh": -15.5}, "principal_values_in_HSE06_MHz": [-55.5, -8.4, -6.17], "axis_of_b_in_HSE06": "0.72 -0.12 -0.69", "quadrupole_coupling_eQVzz/h_MHz": {"HSE06": -8.72, "DD-PBE0": -8.74, "r²SCAN": -8.64, "PBEsol": -8.13, "PBEsol on the mesh": -8.12}, "η_in_HSE06": 0.76}, {"nucleus": "¹⁷O", "count": 1, "place_Å": "2.12 -0.01 -2.78", "from_the_nearest_atom_with_the_most_spin_Å": 2.62, "neighbours": "3 Ga at 1.83 to 1.88 Å", "spin_on_each_atom": {"HSE06": 0.035, "DD-PBE0": 0.035, "r²SCAN": 0.038, "PBEsol": 0.041, "PBEsol on the mesh": 0.041}, "spin_in_its_sphere_in_HSE06": {"s": 0.003, "p": 0.028}, "isotropic_a_MHz": {"HSE06": -29.7, "DD-PBE0": -29.7, "r²SCAN": -31.6, "PBEsol": -28.5, "PBEsol on the mesh": -28.3}, "core's_part_of_a_in_HSE06_MHz": 4.53, "axial_b_MHz": {"HSE06": -6.17, "DD-PBE0": -6.13, "r²SCAN": -6.7, "PBEsol": -6.68, "PBEsol on the mesh": -6.71}, "principal_values_in_HSE06_MHz": [-42.0, -23.6, -23.5], "axis_of_b_in_HSE06": "-0.41 0.00 0.91", "quadrupole_coupling_eQVzz/h_MHz": {"HSE06": 5.38, "DD-PBE0": 5.37, "r²SCAN": 5.21, "PBEsol": 5.21, "PBEsol on the mesh": 5.21}, "η_in_HSE06": 0.08}, {"nucleus": "⁶⁹Ga", "count": 2, "place_Å": "-0.87 -3.07 -0.01", "from_the_nearest_atom_with_the_most_spin_Å": 3.41, "neighbours": "5 O at 1.91 to 2.00 Å", "spin_on_each_atom": {"HSE06": 0.004, "DD-PBE0": 0.004, "r²SCAN": 0.004, "PBEsol": 0.005, "PBEsol on the mesh": 0.005}, "spin_in_its_sphere_in_HSE06": {"s": 0.001, "p": 0.002, "d": 0.001}, "isotropic_a_MHz": {"HSE06": 20.9, "DD-PBE0": 20.3, "r²SCAN": 28.4, "PBEsol": 30.0, "PBEsol on the mesh": 32.8}, "axial_b_MHz": {"HSE06": 1.53, "DD-PBE0": 1.52, "r²SCAN": 1.63, "PBEsol": 1.77, "PBEsol on the mesh": 1.79}, "principal_values_in_HSE06_MHz": [24.0, 19.5, 19.3], "axis_of_b_in_HSE06": "0.18 0.82 -0.55", "quadrupole_coupling_eQVzz/h_MHz": {"HSE06": 38.6, "DD-PBE0": 38.8, "r²SCAN": 37.5, "PBEsol": 37.1, "PBEsol on the mesh": 37.0}, "η_in_HSE06": 0.15}, {"nucleus": "¹⁷O", "count": 2, "place_Å": "0.40 -1.51 -4.47", "from_the_nearest_atom_with_the_most_spin_Å": 3.87, "neighbours": "4 Ga at 1.85 to 2.09 Å", "spin_on_each_atom": {"HSE06": 0.005, "DD-PBE0": 0.005, "r²SCAN": 0.006, "PBEsol": 0.008, "PBEsol on the mesh": 0.008}, "spin_in_its_sphere_in_HSE06": {"s": 0.001, "p": 0.004}, "isotropic_a_MHz": {"HSE06": -4.39, "DD-PBE0": -4.29, "r²SCAN": -5.71, "PBEsol": -7.06, "PBEsol on the mesh": -7.36}, "core's_part_of_a_in_HSE06_MHz": 0.65, "axial_b_MHz": {"HSE06": -0.97, "DD-PBE0": -0.97, "r²SCAN": -1.08, "PBEsol": -1.28, "PBEsol on the mesh": -1.26}, "principal_values_in_HSE06_MHz": [-6.34, -3.49, -3.33], "axis_of_b_in_HSE06": "-0.50 0.09 0.86", "quadrupole_coupling_eQVzz/h_MHz": {"HSE06": -2.82, "DD-PBE0": -2.81, "r²SCAN": -2.72, "PBEsol": -2.75, "PBEsol on the mesh": -2.74}, "η_in_HSE06": 0.1}], "agreement_between_methods": {"about": "Each is against HSE06. The overlap is 1 − Σ|s − s′|/Σ(|s| + |s′|) over all atoms, and is 1 where their spins are the same. The counts and the mean are over the shells above that have a principal value of 5 MHz or more in HSE06, and the mean is of the changes' sizes, in the principal value whose axis lies nearest to that of HSE06's largest. DD-PBE0 has nearly HSE06's share of exact exchange in this host, so their agreement is little test.", "DD-PBE0": {"overlap_of_the_atoms'_spins": 1.0, "shells_with_the_same_sign_of_a": "8 of 8", "same_strongest_shell": true, "mean_change_in_the_largest_principal_value_percent": 1}, "r²SCAN": {"overlap_of_the_atoms'_spins": 0.99, "shells_with_the_same_sign_of_a": "7 of 7", "same_strongest_shell": true, "mean_change_in_the_largest_principal_value_percent": 17}, "PBEsol": {"overlap_of_the_atoms'_spins": 0.93, "shells_with_the_same_sign_of_a": "8 of 8", "same_strongest_shell": true, "mean_change_in_the_largest_principal_value_percent": 25}}, "host_crystal": {"space_group": "C2/m", "primitive_cell_Å": ["0.0000 3.0398 0.0000", "-1.3888 0.0000 5.6410", "6.1283 -1.5199 0.0022"], "supercell_matrix": [[-2, -2, -1], [-4, 1, 0], [1, -1, -2]], "nearest_image_Å": 12.6}, "run_times": ["a rough start in PBEsol or PBEsol+U, an HSE06 relaxation, and the couplings in HSE06 and then in the three other methods, and in PBEsol on a mesh, in VASP (170 atoms): 19,026 s on 32 vCPUs (AMD EPYC)."]}